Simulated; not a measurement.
{"film": "Mo", "face": "Mo(110)", "precursor": "MoHCp(CO)3", "co_reactants": ["N2H4"], "abbreviations": {"CpH": "cyclopentadiene, C5H6", "Cp": "cyclopentadienyl, C5H5"}, "about": "A calculated cycle of thermal atomic layer deposition (ALD), in growth on one face of the film itself, so it says nothing of nucleation on another material. Its values are calculated, and use a measurement only where they say so. The precursor and the process may never have been tried, and volatility wasn't calculated. * marks an adsorbed species, (g) a gas and (s) a solid. Formulas show which atoms are joined, and no multiple bonds.", "caveat": "In rev-vdW-DF2's tests of this slab with Cl, CO and an adatom, a finer k-mesh than the energies' moved an energy of adsorption by up to 0.03 eV (1.5%), a wider cell (where the site was the same) by 0.02 eV (0.8%), and more held layers by 0.02 eV (0.9%), where the percentages are of those energies' mean size. ", "series": ["Thermal ALD on Mo(110) with N2H4, in which the metal's precursor changes", "Thermal ALD on Mo(110) from MoHCp(CO)3, in which the co-reactant changes", "Thermal ALD from MoHCp(CO)3 and N2H4, in which the film or its face changes"], "conditions": "MoHCp(CO)3 at 10 Pa for 2 s, then N2H4 at 100 Pa for 10 s, each followed by 5 s in vacuum.", "method": {"slab": "The slab was cut from the crystal at rev-vdW-DF2's lattice (a = 3.149 Å), and is 6.7 Å thick, with its lowest 50% of atoms held.", "dft": "Plane-wave PAW DFT in our DFT code. Each adsorbed fragment and each step was calculated alone on a slab about 11 to 14 Å wide. Learned potentials proposed poses and paths, and rev-vdW-DF2 gave the structures and the adsorbates' harmonic vibrations. r²SCAN+rVV10, optB88-vdW and RPBE are single points on those. optB88-vdW is close kin to rev-vdW-DF2, so their agreement shows little. RPBE has no dispersion, and can leave a molecule unbound on those structures, which acts as a false barrier to its landing, so its kinetics means little for bulky precursors.", "network": "The steps were listed by rule: the loss of each ligand, the scissions of small fragments, chosen transfers of H and of ligands, and the ways to volatile products. A step outside that list may be faster. A metal complex or silane that any of our cycles doses is taken only in the pose in which it lands, even where a step makes it on the face. Some have a form that is lower by 0.2 to about 2 eV, so such a step can be far too slow. A larger ligand breaks down only by the one or two routes that a rough search with the learned potential PET-MAD found easiest, and takes H in one order. That choice matters: for one Ru precursor, adding other cycles' carbon fragments cut the growth 7 to 600 times, and the precursor's own deposition thousands of times.", "rates": "Harmonic transition-state theory, on the adsorbates' own modes less a saddle's lowest, with those under 50 cm⁻¹ raised to that, and ideal gases with their full entropy. There's no tunnelling, and equivalent paths count once. Diffusion and a molecule's landing in its adsorbed state are assumed to have no barrier. An atom joins or leaves a solid, with no barrier, as a bare adatom. On a flat face a lone one usually lies well above the solid, so the last ligand may leave more easily at a real step or island. A metal atom can also do so with one of the face's O, as at a kink, and in a further run with one halogen. Either can give etching, which may or may not be real. Where DFT's layers of a compound film's own elements, or of Al or Zn, gather into islands, atoms also pass straight between those and the solids, which can speed etching as well as growth, though a step's values are a lone adatom's. Other atoms first have to leave theirs.", "simulation": "Our own mean-field rate equations, with 15 sites a nm² and nothing fitted to measurements, ran from the clean face for up to 100 cycles. Residues can go on building up for thousands, so even a growth that isn't marked as still changing may later fall, or stop. By-products never return, one with a metal, Si or B but no C or H leaves no faster than its vapour pressure in that functional allows (where it isn't also a reactant, and the calculated solids and 100 Pa of O2 can make it up; RPBE's is often many powers of ten above the others', and can give false etching), and the face keeps its structure. In a cycle, residues stay on top and block the face, and a solid that their chemical potentials favour is only noted. The precursor was also run by itself, on the steps that all its cycles on this face share, and once more with its metal's carbides, nitrides, oxides and phosphides free to grow and one atomic layer of the film within reach. Any carbon of its own can also become graphite, with no barrier, in a third such run, and in no other. In those three its own O, and its N except on a nitride, are crowded as its other fragments are. No other solid has a surface of its own, so the model can miss the growth of an oxide that ends a real window. The cycles ended sooner only where they repeated exactly, or were very slow to integrate. Any others are marked as still changing if their deposit varied by over 5% plus 0.005 atoms a nm² in the last 30, unless they swing. A swing's mean can depend on the time steps. Bare foreign adatoms that are under 1e-20 a site name no solid, unless the face also holds islands of them, or bare carbon chains.", "crowding": "A fragment's binding weakens as in DFT's layers of it, or of one with the same two or more atoms other than H, and steeply beyond the densest, which a small cell can make too sharp for a large ligand. Any other, and NH3, is raised by the layer's spreading pressure times its van der Waals footprint, and if it's volatile by at most its binding. Any attraction in DFT's layers is left out, unless single atoms gather into islands. A gas with a calculated vapour pressure counts as volatile above 1e-4 Pa, a sharp switch that can itself start or stop the growth. Only this cycle's own layers lend their curves, so another cycle on this face may crowd the same fragment differently. A molecule that may lie on top of the layer takes almost no room, so one that evaporates slowly can pile up past a layer. A metal complex's saddle is raised as its reactants are, and any other by the mean of its two sides. There are no hydrogen bonds between unlike species, so NH3 and H2O are hindered too much. In 5678 of our rev-vdW-DF2 calculations of a fragment or a saddle in a layer of another, made after this rule was chosen, the mean rise was 0.52 eV, and 0.80 eV by this rule, whose mean error was 0.50 eV (77% of the rises' mean size). 40% of those layers were of O, CO, Cl or F, and 75% on pure metals. A full layer can jam, since a step's products need their whole size in it, which can give a false lack of growth. Growth can be very sensitive to those sizes: making one residue 7% smaller cut one cycle's a hundredfold, and giving fragments that differ only in H their own sizes, in place of one, moved some onsets by over 200 K, in several functionals alike. The model also assumes that H crowds only H, that bare metal atoms crowd only each other, that a co-reactant's own O, N, halogen, Si, B, Al or Zn species crowd only each other (but for O beside a halide or oxide precursor), and that all the rest crowd each other. In DFT's layers those groups do crowd each other. The assumption stands in for a real layer's defects and for reactions on top of it, so the groups' amounts can add up to more than a real face holds. One further run has a single group. Where a layer was calculated in two cells, and its lone fragment binds more strongly in the wider one than in the narrower, that gain is left out, as is any smaller repulsion."}, "checks_against_measurements": ["This model missed our pass mark against published processes (70% of each outcome right, and temperatures within 50 K, better than guessing their median and 75% in order). So did an earlier version, whose cases guided its changes. It ran at its own doses, on flat faces, and is fitted to no case, but wasn't built blind to any. Growth counted, self-limited or not, at any temperature that the paper tried, unless one foreign solid stayed favoured. The figures are rev-vdW-DF2's. Its new cases are too few for a pass. Of 6 processes that grew the metal, it grew it in 3, but all of those are just old cases with one more dose. In 6 that grew an oxide or a nitride, it grew no metal, but nothing else either. For 7 precursors, its temperatures of decomposition were a mean 219 K from the published ones (42% of the absolute temperature; +162 K with its sign), or 120 K (23%; +40 K) if their carbon can become graphite, against 85 K for guessing their median. Many of the published ones are only upper bounds, and one is disputed. On the old cases, which are no test of the changes, it grew the metal in 19 of the 24 that did (RPBE in 4, and rev-vdW-DF2 in 2 if every adsorbate crowds every other), and wrongly in 3 of the 11 that didn't. It was off by 78 K (16%; +58 K) in 18 lowest reported temperatures of growth, against 47 K for guessing, and by 267 K (50%; +255 K) in 8 of decomposition, or 126 K (24%; +37 K) with graphite, against 86 K. Temperatures outside 50 to 650 °C count as those ends, and without graphite 9 of the 15 precursors didn't decompose below 650 °C. Most of the processes that grew the metal burn the ligands of Ru, Rh or Ir, and none confirms the model's growth from a chloride, or of a silicide or an aluminide.", "Against the tabulated enthalpies of 26 whole reactions of 12 precursors (halides, carbonyls and RuO₄), for each molecule of precursor, the mean absolute error was 1.57 eV (47% of the mean size) in rev-vdW-DF2, 1.59 (47%) in r²SCAN+rVV10, 1.94 (57%) in optB88-vdW and 1.76 (52%) in RPBE. Every one was too far uphill in every method, so the methods' spread doesn't show this error. VASP repeated three of them in all but RPBE, and was a further 0.05 to 0.36 eV uphill (2% to 13% of the error). In rev-vdW-DF2, 93 differences between them of over 0.3 eV (5.1 on average) were 15% off, and 95% had the right sign. So rev-vdW-DF2 missed our pass mark (0.5 eV and 15%). For 3 that burn two precursors' ligands, the mean absolute error was 5.53 eV (8.9% of the mean size) in rev-vdW-DF2, 4.46 (7.1%) in r²SCAN+rVV10, 5.67 (9.1%) in optB88-vdW and 4.88 (7.8%) in RPBE. So rev-vdW-DF2 missed our pass mark (the same).", "Against 15 barriers of small molecules on Ru, Rh, Ir and NiAl, derived from measurements (three are those of functionals that match molecular beams, one of them RPBE), the mean absolute error was 0.41 eV (46% of the mean size) in rev-vdW-DF2, 0.50 (55%) in r²SCAN+rVV10, 0.35 (39%) in optB88-vdW and 0.16 (18%) in RPBE. On average rev-vdW-DF2 put the 7 from the gas 0.56 eV (77%) too low, the 5 splittings on the surface 0.29 eV (31%) too low and the 3 recombinations 0.28 eV (22%) too high. In rev-vdW-DF2, 29 differences between them of over 0.2 eV (0.87 on average) were 58% off, and 86% had the right sign. So rev-vdW-DF2 missed our pass mark (0.2 eV and 25%, with differences under 50% off and 85% right in sign). RPBE met it. Trends between faces are barely tested. No measured case had a halogen, a precursor or a large ligand, or was on Mo or a silicide.", "Against 9 binding energies of H, O and small molecules on Ru, Rh and Ir, derived from measurements, the mean absolute error was 0.33 eV (29% of the mean size) in rev-vdW-DF2, 0.49 (43%) in r²SCAN+rVV10, 0.33 (29%) in optB88-vdW and 0.29 (25%) in RPBE. In rev-vdW-DF2, all of them were too strong. RPBE's error is mostly that of NH₃ and two alkanes, which it binds too weakly or not at all. In rev-vdW-DF2, 7 differences between them of over 0.2 eV (0.61 on average) were 25% off, and 100% had the right sign. So rev-vdW-DF2 missed our pass mark (0.2 eV and 25%, with differences under 50% off and 85% right in sign). Trends between faces are barely tested. No measured case had a halogen, a precursor or a large ligand, or was on Mo or a compound."], "this_network": {"fragments": 89, "steps": {"with a saddle": 133, "with no saddle on their lowest proposed path": 2, "with an estimated top": 6, "dropped, since a fragment of theirs falls apart by itself": 1}, "layers": 18}, "how_steps_are_given": "Each functional's list is the reaction energy and the barrier (electronic, in eV), and log10 of the rate constant per second at 200, 300 and 400 °C. All are for the bare face, and count from reactants that lie apart, so crowding changes them. A rate is the constant times each reactant's coverage, and a landing's is for one site at its dose's pressure. The bonds and the prefactor are rev-vdW-DF2's, and the prefactor goes with the electronic barrier at 300 °C. The lists of fastest steps rank only scissions, chosen transfers and desorption, and not additions or most other reverse steps, which may be faster.", "cycle": {"simulation": "rev-vdW-DF2's at 375 °C", "outcome": "self-limited growth, with solid C favoured", "its last cycle's balance for each Mo atom, to two figures, without traces but with side reactions, which an endless supply of gas can make huge": "MoHCp(CO)3(g) + 4.4 N2H4(g) → Mo(s) + 0.23 CpH(g) + 3.8 HCN(g) + 3 CO(g) + 9.2 H2(g) + 2.5 N2(g)", "route": "One closed route along that cycle's net flows, for one unit of Mo. Others run beside it, so its net reaction needn't be the balance.", "net": {"reaction": "MoHCp(CO)3(g) + 5/2 N2H4(g) → Mo(s) + 5 HCN(g) + 3 CO(g) + 11/2 H2(g)", "electronic energy, and free energy at 200, 300 and 400 °C with each gas at 1 bar, in eV": {"rev-vdW-DF2": [8.19, -0.17, -1.58, -2.99], "r²SCAN+rVV10": [9.11, 0.76, -0.65, -2.07], "optB88-vdW": [7.62, -0.74, -2.15, -3.57], "RPBE": [6.94, -1.42, -2.82, -4.24]}, "agreement": "The functionals agree on the sign at 300 °C, where they differ by up to 2.17 eV, or 121% of its mean size.", "by_other_methods": {"about": "Enthalpy at 298 K, partly from measurement. The gases and the solid's free atoms are in each method, in Gaussians, with rev-vdW-DF2's vibrations. The atoms condense by their elements' measured enthalpies of sublimation (CRC Handbook, 2000), and a compound forms from its elements in rev-vdW-DF2. It has no spin–orbit coupling, whose lowering of a heavy atom would put deposition further downhill. No rate or simulation uses it. Against the tabulated enthalpies of 12 reductions of gaseous halides and oxides by H₂, the mean absolute error was 0.46 eV (20% of the mean size) in ωB97M-V, 0.55 (23%) in ωB97M(2) and 0.35 (15%) in CCSD(T). So ωB97M-V missed our pass mark (0.5 eV and 15%). On the 26 reactions by which the slabs' methods were checked, the mean absolute error was 0.72 eV (21% of the mean size) in ωB97M-V, 0.85 (25%) in ωB97M(2) and 0.32 (9.4%) in CCSD(T). On the 3 that burn ligands, the mean absolute error was 1.68 eV (2.7% of the mean size) in ωB97M-V, 1.68 (2.7%) in ωB97M(2) and 0.32 (2.1%) in CCSD(T) (on the 1 that gave a value). No scored case had Rh or Ir.", "enthalpy_at_25_°C_eV": {"CCSD(T)": 4.21, "ωB97M-V": 4.69, "ωB97M(2)": 4.89}}}, "doses": [{"dose": "MoHCp(CO)3", "sum": "MoHCp(CO)3(g) → Mo(s) + 3 CO(g) + 3 H2(g) + 2 C2* + C*", "steps": [{"step": "MoHCp(CO)3(g) → MoHCp(CO)3*", "rev-vdW-DF2": [-5.47, 0.0, 3.7, 3.7, 3.6], "r²SCAN+rVV10": [-5.98, 0.0, 3.7, 3.7, 3.6], "optB88-vdW": [-5.23, 0.0, 3.7, 3.7, 3.6], "RPBE": [-2.89, 0.0, 3.7, 3.7, 3.6]}, {"step": "MoHCp(CO)3* → MoCp(CO)3* + H*, with no saddle by assumption", "note": "Many starts of MoHCp(CO)3* fell apart as they relaxed on the learned potential PET-MAD, so the simulation lets it split and rejoin with no saddle, beside any path that has one. DFT didn't test that.", "reaction_energy_eV": {"rev-vdW-DF2": -1.09, "r²SCAN+rVV10": -1.2, "optB88-vdW": -1.07, "RPBE": -1.14}}, {"step": "MoCp(CO)3* → MoCp(CO)2* + CO*", "rev-vdW-DF2": [0.14, 0.48, 8.3, 9.2, 9.8], "r²SCAN+rVV10": [0.05, 0.49, 8.3, 9.2, 9.8], "optB88-vdW": [0.1, 0.46, 8.5, 9.4, 10.0], "RPBE": [0.01, 0.44, 8.8, 9.6, 10.2], "bonds_at_the_saddle": "Mo–C 2.69 Å", "log10_prefactor": 13.4}, {"step": "CO* → CO(g)", "times": "3", "rev-vdW-DF2": [1.97, 1.97, -4.7, -1.1, 1.4], "r²SCAN+rVV10": [2.17, 2.17, -6.7, -2.8, -0.1], "optB88-vdW": [1.91, 1.91, -4.0, -0.5, 1.8], "RPBE": [1.45, 1.45, 0.9, 3.5, 5.3], "log10_prefactor": 16.2}, {"step": "MoCp(CO)2* + H* → MoHCp(CO)2*", "rev-vdW-DF2": [0.35, 0.41, 8.5, 9.3, 9.9], "r²SCAN+rVV10": [0.42, 0.51, 7.5, 8.4, 9.1], "optB88-vdW": [0.37, 0.43, 8.3, 9.2, 9.7], "RPBE": [0.36, 0.36, 8.5, 9.3, 9.9], "bonds_at_the_saddle": "Mo–H 2.29 Å", "log10_prefactor": 12.9}, {"step": "MoHCp(CO)2* → MoHCp(CO)* + CO*", "rev-vdW-DF2": [0.32, 0.45, 8.3, 9.2, 9.7], "r²SCAN+rVV10": [0.26, 0.45, 8.3, 9.2, 9.8], "optB88-vdW": [0.24, 0.41, 8.7, 9.5, 10.0], "RPBE": [0.06, 0.41, 8.8, 9.5, 10.1], "bonds_at_the_saddle": "Mo–C 2.60 Å", "log10_prefactor": 13.1}, {"step": "MoHCp(CO)* → MoH(Cp)* + CO*", "note": "Its top isn't a converged saddle, but is held where a learned potential's was. In DFT further bonds parted beyond its top.", "rev-vdW-DF2": [0.61, 0.95, 3.4, 5.2, 6.4], "r²SCAN+rVV10": [0.66, 0.96, 3.2, 5.0, 6.3], "optB88-vdW": [0.7, 0.91, 3.9, 5.6, 6.7], "RPBE": [1.02, 1.02, 3.6, 5.4, 6.6], "log10_prefactor": 13.5}, {"step": "MoH(Cp)* → Mo(Cp)* + H*", "rev-vdW-DF2": [0.06, 0.33, 9.8, 10.4, 10.8], "r²SCAN+rVV10": [0.04, 0.34, 9.7, 10.3, 10.7], "optB88-vdW": [0.07, 0.36, 9.4, 10.1, 10.5], "RPBE": [0.06, 0.35, 9.6, 10.2, 10.6], "bonds_at_the_saddle": "Mo–H 2.90 Å", "log10_prefactor": 13.3}, {"step": "Mo(Cp)* → Mo* + (Cp)*", "rev-vdW-DF2": [-0.03, 0.15, 11.0, 11.3, 11.5], "r²SCAN+rVV10": [-0.05, 0.18, 10.7, 11.1, 11.3], "optB88-vdW": [-0.07, 0.11, 11.4, 11.7, 11.9], "RPBE": [-0.12, 0.11, 11.4, 11.6, 11.8], "bonds_at_the_saddle": "Mo–C 3.27 Å", "log10_prefactor": 12.6}, {"step": "(Cp)* → CHCHCHCHCH*", "rev-vdW-DF2": [-0.53, 0.63, 6.7, 7.8, 8.6], "r²SCAN+rVV10": [-0.61, 0.65, 6.6, 7.7, 8.5], "optB88-vdW": [-0.52, 0.66, 6.4, 7.6, 8.4], "RPBE": [-0.46, 0.69, 6.2, 7.4, 8.2], "bonds_at_the_saddle": "C–C 2.00 Å", "log10_prefactor": 13.4}, {"step": "CHCHCHCHCH* → CHCHCCHCH* + H*", "rev-vdW-DF2": [-0.44, 0.43, 10.5, 11.0, 11.4], "r²SCAN+rVV10": [-0.53, 0.4, 10.7, 11.2, 11.6], "optB88-vdW": [-0.42, 0.48, 9.9, 10.5, 11.0], "RPBE": [-0.38, 0.49, 9.8, 10.5, 10.9], "bonds_at_the_saddle": "C–H 1.54 Å", "log10_prefactor": 14.8}, {"step": "CHCHCCHCH* → CHCHC* + C2H2*", "rev-vdW-DF2": [-0.74, 0.59, 7.0, 8.1, 8.9], "r²SCAN+rVV10": [-0.89, 0.61, 6.8, 7.9, 8.7], "optB88-vdW": [-0.68, 0.65, 6.4, 7.6, 8.4], "RPBE": [-0.75, 0.61, 6.9, 8.0, 8.8], "bonds_at_the_saddle": "C–C 1.98 Å", "log10_prefactor": 13.3}, {"step": "CHCHC* → CHC* + CH*", "rev-vdW-DF2": [-0.91, 0.38, 9.2, 9.9, 10.3], "r²SCAN+rVV10": [-1.03, 0.37, 9.4, 10.0, 10.4], "optB88-vdW": [-0.91, 0.4, 9.0, 9.7, 10.2], "RPBE": [-0.94, 0.39, 9.2, 9.8, 10.3], "bonds_at_the_saddle": "C–C 1.86 Å", "log10_prefactor": 13.2}, {"step": "C2H2* → CHC* + H*", "rev-vdW-DF2": [-0.03, 1.07, 3.5, 5.3, 6.5], "r²SCAN+rVV10": [-0.08, 1.12, 3.0, 4.8, 6.1], "optB88-vdW": [-0.01, 1.1, 3.2, 5.0, 6.3], "RPBE": [0.01, 1.12, 3.0, 4.9, 6.2], "bonds_at_the_saddle": "C–H 1.69 Å", "log10_prefactor": 14.7}, {"step": "CHC* → C2* + H*", "times": "2", "rev-vdW-DF2": [-0.15, 1.0, 3.8, 5.5, 6.6], "r²SCAN+rVV10": [-0.21, 1.02, 3.6, 5.3, 6.5], "optB88-vdW": [-0.14, 1.05, 3.3, 5.1, 6.3], "RPBE": [-0.1, 1.05, 3.3, 5.0, 6.3], "bonds_at_the_saddle": "C–H 1.39 Å", "log10_prefactor": 14.3}, {"step": "CH* → C* + H*", "rev-vdW-DF2": [-0.01, 1.11, 2.3, 4.2, 5.5], "r²SCAN+rVV10": [-0.03, 1.18, 1.5, 3.5, 4.9], "optB88-vdW": [0.04, 1.17, 1.6, 3.6, 5.0], "RPBE": [0.16, 1.24, 0.9, 3.0, 4.5], "bonds_at_the_saddle": "C–H 1.53 Å", "log10_prefactor": 13.9}, {"step": "2 H* → H2*, with no saddle by assumption", "times": "3", "note": "Many starts of H2* fell apart as they relaxed on the learned potential PET-MAD, so the simulation lets it split and rejoin with no saddle, beside any path that has one. DFT didn't test that.", "reaction_energy_eV": {"rev-vdW-DF2": 1.01, "r²SCAN+rVV10": 1.13, "optB88-vdW": 0.99, "RPBE": 0.95}}, {"step": "H2* → H2(g)", "times": "3", "rev-vdW-DF2": [0.4, 0.4, 10.5, 11.1, 11.6], "r²SCAN+rVV10": [0.49, 0.49, 9.5, 10.3, 10.9], "optB88-vdW": [0.35, 0.35, 11.0, 11.6, 11.9], "RPBE": [0.21, 0.21, 12.6, 12.8, 13.0], "log10_prefactor": 14.7}, {"step": "Mo* → Mo(s)", "reaction_energy_eV": {"rev-vdW-DF2": -1.12, "r²SCAN+rVV10": -1.18, "optB88-vdW": -1.03, "RPBE": -0.99}}]}, {"dose": "N2H4", "sum": "5/2 N2H4(g) + 2 C2* + C* → 5 HCN(g) + 5/2 H2(g)", "steps": [{"step": "N2H4(g) → N2H4*", "times": "5/2", "rev-vdW-DF2": [-1.73, 0.0, 5.2, 5.1, 5.1], "r²SCAN+rVV10": [-1.88, 0.0, 5.2, 5.1, 5.1], "optB88-vdW": [-1.71, 0.0, 5.2, 5.1, 5.1], "RPBE": [-0.91, 0.0, 5.2, 5.1, 5.1]}, {"step": "N2H4* → NH2NH* + H*", "times": "5/2", "rev-vdW-DF2": [-1.25, 0.58, 8.2, 9.0, 9.6], "r²SCAN+rVV10": [-1.34, 0.59, 8.1, 8.9, 9.5], "optB88-vdW": [-1.24, 0.63, 7.7, 8.6, 9.2], "RPBE": [-1.12, 0.69, 7.0, 8.0, 8.7], "bonds_at_the_saddle": "N–H 1.30 Å", "log10_prefactor": 14.1}, {"step": "NH2NH* → NHNH* + H*", "times": "5/2", "rev-vdW-DF2": [-0.79, 0.97, 5.1, 6.6, 7.6], "r²SCAN+rVV10": [-0.88, 1.0, 4.8, 6.3, 7.4], "optB88-vdW": [-0.76, 1.02, 4.6, 6.1, 7.3], "RPBE": [-0.65, 1.1, 3.8, 5.5, 6.7], "bonds_at_the_saddle": "N–H 1.45 Å", "log10_prefactor": 15.1}, {"step": "NHNH* → 2 NH*", "times": "5/2", "rev-vdW-DF2": [-2.44, 0.22, 11.5, 11.9, 12.1], "r²SCAN+rVV10": [-2.61, 0.25, 11.3, 11.7, 12.0], "optB88-vdW": [-2.48, 0.2, 11.8, 12.1, 12.3], "RPBE": [-2.42, 0.23, 11.4, 11.8, 12.1], "bonds_at_the_saddle": "N–N 1.80 Å", "log10_prefactor": 13.9}, {"step": "C2* → 2 C*", "times": "2", "rev-vdW-DF2": [0.13, 1.78, -5.2, -2.0, 0.3], "r²SCAN+rVV10": [0.1, 1.82, -5.6, -2.3, 0.1], "optB88-vdW": [0.21, 1.78, -5.1, -1.9, 0.4], "RPBE": [0.35, 1.74, -4.7, -1.5, 0.7], "bonds_at_the_saddle": "C–C 2.06 Å", "log10_prefactor": 13.7}, {"step": "NH* → H* + N*", "times": "5", "rev-vdW-DF2": [-0.2, 1.16, 2.6, 4.5, 5.9], "r²SCAN+rVV10": [-0.25, 1.21, 2.1, 4.1, 5.5], "optB88-vdW": [-0.2, 1.22, 2.0, 4.0, 5.4], "RPBE": [-0.2, 1.19, 2.4, 4.3, 5.7], "bonds_at_the_saddle": "N–H 1.30 Å", "log10_prefactor": 14.8}, {"step": "C* + N* → CN*", "times": "5", "rev-vdW-DF2": [0.51, 1.96, -7.7, -4.1, -1.5], "r²SCAN+rVV10": [0.58, 2.09, -9.1, -5.2, -2.5], "optB88-vdW": [0.52, 1.95, -7.5, -4.0, -1.4], "RPBE": [0.43, 1.84, -6.4, -3.0, -0.6], "bonds_at_the_saddle": "C–N 1.88 Å", "log10_prefactor": 13.2}, {"step": "CN* + H* → HCN*", "times": "5", "rev-vdW-DF2": [0.12, 1.24, 0.5, 2.8, 4.4], "r²SCAN+rVV10": [0.18, 1.32, -0.4, 2.1, 3.8], "optB88-vdW": [0.11, 1.25, 0.4, 2.7, 4.3], "RPBE": [0.08, 1.24, 0.5, 2.8, 4.4], "bonds_at_the_saddle": "C–H 1.65 Å", "log10_prefactor": 13.7}, {"step": "HCN* → HCN(g)", "times": "5", "rev-vdW-DF2": [3.36, 3.36, -18.3, -12.1, -7.8], "r²SCAN+rVV10": [3.65, 3.65, -21.4, -14.7, -10.0], "optB88-vdW": [3.23, 3.23, -16.9, -11.0, -6.8], "RPBE": [2.58, 2.58, -9.9, -5.2, -1.9], "log10_prefactor": 17.4}, {"step": "2 H* → H2*, with no saddle by assumption", "times": "5/2", "values": "as above"}, {"step": "H2* → H2(g)", "times": "5/2", "values": "as above"}]}]}, "competing_reactions": {"fastest_steps_of_each_reactant_and_ligand": {"MoHCp(CO)3*": [{"step": "MoHCp(CO)3* → MoCp(CO)3* + H*", "rev-vdW-DF2": [-1.09, 0.01, 13.0, 13.1, 13.1], "r²SCAN+rVV10": [-1.2, 0.01, 13.0, 13.1, 13.1], "optB88-vdW": [-1.07, 0.01, 13.0, 13.1, 13.1], "RPBE": [-1.14, 0.01, 13.0, 13.1, 13.1], "bonds_at_the_saddle": "Mo–H 2.08 Å", "log10_prefactor": 13.1}, {"step": "MoHCp(CO)3* → MoHCp(CO)2* + CO*", "rev-vdW-DF2": [-0.61, 0.03, 12.3, 12.3, 12.4], "r²SCAN+rVV10": [-0.73, 0.01, 12.5, 12.5, 12.5], "optB88-vdW": [-0.61, 0.02, 12.4, 12.5, 12.5], "RPBE": [-0.77, 0.01, 12.5, 12.5, 12.5], "bonds_at_the_saddle": "Mo–C 2.45 Å", "log10_prefactor": 12.6}, {"step": "MoHCp(CO)3* → MoH(cyclo[CCHCHCHCH])(CO)3* + H*", "rev-vdW-DF2": [-0.04, 1.72, -2.4, 0.5, 2.5], "r²SCAN+rVV10": [-0.1, 1.82, -3.5, -0.4, 1.8], "optB88-vdW": [0.06, 1.82, -3.4, -0.3, 1.8], "RPBE": [0.2, 2.03, -5.7, -2.2, 0.2], "bonds_at_the_saddle": "C–H 1.54 Å", "log10_prefactor": 15.6}, {"step": "MoHCp(CO)3* → MoHCp(CO)3(g)", "rev-vdW-DF2": [5.47, 5.47, -38.0, -27.7, -20.6], "r²SCAN+rVV10": [5.98, 5.98, -43.4, -32.2, -24.4], "optB88-vdW": [5.23, 5.23, -35.4, -25.6, -18.8], "RPBE": [2.89, 2.89, -10.5, -5.0, -1.2], "log10_prefactor": 20.4}], "N2H4*": [{"step": "N2H4* → 2 NH2*", "rev-vdW-DF2": [-2.65, 0.28, 11.2, 11.6, 11.9], "r²SCAN+rVV10": [-2.78, 0.39, 10.0, 10.7, 11.1], "optB88-vdW": [-2.7, 0.24, 11.6, 12.0, 12.2], "RPBE": [-2.57, 0.27, 11.3, 11.7, 12.0], "bonds_at_the_saddle": "N–N 1.79 Å", "log10_prefactor": 14.1}, {"step": "N2H4* → NH2NH* + H*", "values": "as above"}, {"step": "N2H4* → N2H4(g)", "rev-vdW-DF2": [1.73, 1.73, -0.6, 2.5, 4.6], "r²SCAN+rVV10": [1.88, 1.88, -2.1, 1.2, 3.5], "optB88-vdW": [1.71, 1.71, -0.3, 2.6, 4.7], "RPBE": [0.91, 0.91, 8.2, 9.7, 10.7], "log10_prefactor": 17.7}], "(Cp)*": [{"step": "(Cp)* → CHCHCHCHCH*", "values": "as above"}, {"step": "(Cp)* → cyclo[CCHCHCHCH]* + H*", "rev-vdW-DF2": [-0.31, 0.75, 6.2, 7.3, 8.2], "r²SCAN+rVV10": [-0.41, 0.75, 6.2, 7.4, 8.2], "optB88-vdW": [-0.29, 0.8, 5.7, 6.9, 7.8], "RPBE": [-0.27, 0.78, 5.9, 7.1, 8.0], "bonds_at_the_saddle": "C–H 1.51 Å", "log10_prefactor": 14.0}], "CO*": [{"step": "CO* → C* + O*", "rev-vdW-DF2": [-1.73, 0.83, 3.9, 5.4, 6.4], "r²SCAN+rVV10": [-1.88, 0.9, 3.1, 4.7, 5.8], "optB88-vdW": [-1.71, 0.82, 4.0, 5.4, 6.4], "RPBE": [-1.4, 1.03, 1.8, 3.6, 4.9], "bonds_at_the_saddle": "C–O 1.88 Å", "log10_prefactor": 12.7}, {"step": "CO* → CO(g)", "values": "as above"}]}, "the_precursor_alone": {"about": "One dose and purge of the precursor on the clean face at 400 °C, in rev-vdW-DF2's simulation.", "gases_given_off_less_taken_up_per_nm2": {"CO(g)": 8.3, "H2(g)": 7.2, "MoHCp(CO)3(g)": -3.1, "CpH(g)": 0.72, "C2H2(g)": 0.03}, "left_on_each_nm2": {"C2*": 6.2, "O*": 1.1, "C*": 0.82}, "one_of_its_routes": "MoHCp(CO)3(g) → Mo(s) + CpH(g) + 3 CO(g)", "steps": [{"step": "MoHCp(CO)3(g) → MoHCp(CO)3*", "values": "as above"}, {"step": "MoHCp(CO)3* → MoCp(CO)3* + H*, with no saddle by assumption", "values": "as above"}, {"step": "MoCp(CO)3* → MoCp(CO)2* + CO*", "values": "as above"}, {"step": "MoCp(CO)2* + H* → MoHCp(CO)2*", "values": "as above"}, {"step": "MoHCp(CO)2* → MoHCp(CO)* + CO*", "values": "as above"}, {"step": "MoHCp(CO)* → MoH(Cp)* + CO*", "values": "as above"}, {"step": "MoH(Cp)* → Mo(Cp)* + H*", "values": "as above"}, {"step": "Mo(Cp)* → Mo* + (Cp)*", "values": "as above"}, {"step": "(Cp)* + H* → CpH*", "rev-vdW-DF2": [0.68, 0.93, 3.5, 5.2, 6.4], "r²SCAN+rVV10": [0.73, 0.98, 2.9, 4.7, 6.0], "optB88-vdW": [0.66, 0.98, 3.0, 4.7, 6.0], "RPBE": [0.63, 0.95, 3.3, 5.0, 6.2], "bonds_at_the_saddle": "C–H 1.48 Å", "log10_prefactor": 13.3}, {"step": "CpH* → CpH(g)", "rev-vdW-DF2": [2.52, 2.52, -8.9, -4.2, -0.9], "r²SCAN+rVV10": [2.81, 2.81, -12.0, -6.7, -3.1], "optB88-vdW": [2.36, 2.36, -7.2, -2.8, 0.3], "RPBE": [1.12, 1.12, 6.1, 8.1, 9.6], "log10_prefactor": 18.0}, {"step": "CO* → CO(g)", "times": "3", "values": "as above"}, {"step": "Mo* → Mo(s)", "values": "as above"}]}, "by_thermodynamics": {"about": "Each reactant's most favourable overall reaction by itself or with the film, whatever its rate, among the calculated solids and this network's gases, by rev-vdW-DF2's free energy at 300 °C.", "MoHCp(CO)3": {"reaction": "33/2 Mo(s) + MoHCp(CO)3(g) → 8 Mo2C(s) + 3/2 MoO2(s) + 3 H2(g)", "electronic energy, and free energy at 200, 300 and 400 °C with each gas at 1 bar, in eV": {"rev-vdW-DF2": [-9.75, -10.88, -10.96, -11.05], "r²SCAN+rVV10": [-9.44, -10.58, -10.65, -10.75], "optB88-vdW": [-9.63, -10.77, -10.84, -10.93], "RPBE": [-5.79, -6.93, -7.0, -7.09]}, "agreement": "The functionals agree on the sign at 300 °C, where they differ by up to 3.96 eV, or 40% of its mean size."}, "N2H4": {"reaction": "4 Mo(s) + N2H4(g) → 2 Mo2N(s) + 2 H2(g)", "electronic energy, and free energy at 200, 300 and 400 °C with each gas at 1 bar, in eV": {"rev-vdW-DF2": [-2.49, -3.43, -3.52, -3.62], "r²SCAN+rVV10": [-2.29, -3.23, -3.32, -3.42], "optB88-vdW": [-2.59, -3.53, -3.63, -3.73], "RPBE": [-1.28, -2.22, -2.32, -2.42]}, "agreement": "The functionals agree on the sign at 300 °C, where they differ by up to 1.31 eV, or 41% of its mean size."}}, "decomposition_in_the_gas": {"method": "Single points in Gaussian bases in our DFT code, on PBE0-D3(BJ) structures, for the single steps that a search with the learned potential OrbMol-v2 found likeliest. Saddles have transition-state theory's rates, and bonds that break without one a ceiling, from rejoining at every collision. The rates are for 10 Pa of the vapour in 100 Pa of N2, and are forward ones alone, so less is lost where the products rejoin. Surfaces, chains and routes of several steps aren't counted, and can be far faster. Against 5 measured rates of silanes' and aluminium alkyls' eliminations at high pressure, the rates were off by a mean factor of 18.1 in ωB97M-V, 19.8 in PBE0-D3(BJ) and 86.0 in r²SCAN-D4. As free-energy barriers, in ωB97M-V, 8 differences between them of over 0.2 eV (0.68 on average) were 29% off, and 100% had the right sign. So ωB97M-V missed our pass mark (tenfold, with differences under 50% off and 85% right in sign). No transition metal's rate was checked, nor the slowing at low pressure. These rates aren't in the simulation.", "MoHCp(CO)3": {"fastest_at_400_°C": "MoHCp(CO)3 → MoHCp(CO)2 + CO", "log10 of a ceiling on the calculated channels' forward rate per second at 200, 300 and 400 °C": {"ωB97M-V": [-4.3, -0.5, 2.2], "PBE0-D3(BJ)": [-7.6, -3.2, -0.1], "r²SCAN-D4": [-8.1, -3.6, -0.4], "ωB97M(2)": [-6.0, -1.8, 1.1], "CCSD(T)": [-5.2, -1.2, 1.6]}}, "N2H4": {"fastest_at_400_°C": "N2H4 → 2 NH2", "doubts": ["The total lacks N2H4 → NHNH + H2, which has no rate but may be faster."], "log10 of a ceiling on the calculated channels' forward rate per second at 200, 300 and 400 °C": {"ωB97M-V": [-16.7, -11.6, -8.0], "PBE0-D3(BJ)": [-16.1, -11.1, -7.6], "r²SCAN-D4": [-13.5, -9.0, -5.9], "ωB97M(2)": [-16.8, -11.7, -8.1], "CCSD(T)": [-15.6, -10.7, -7.3]}}}}, "simulated_growth": {"about": "Simulated every 25 °C. Growth is the metal's atoms a nm² in the last cycle, and counts from 0.15. It's unlimited, as in chemical vapour deposition, if it's over 30 or if a dose of the precursor by itself still deposits over a quarter as much after 200 to 1,900 s of it, on the shared steps, which lack any traps or routes that this cycle's add. That deposit may then still be changing, by tenfold or more. What one reactant deposits otherwise is named at about that share, and etching is a net loss of the metal. Such rates assume an endless supply of gas. Self-limited growth needn't be saturated, since the cycle may clear the residues that stop a reactant by itself. A window is where growth is self-limited, the metal's share of the deposit is within 9 at.% of the film's, the precursor doesn't go on depositing with its residues, and no foreign solid is named. One is named only if it's favoured at the end of every dose (in unlimited growth, of the precursor's), among the elements and the incomplete set of compounds, nearly all binary, that were calculated. The face also has to hold over one atom a nm² of each of its foreign elements, even if only in whole ligands, so a solid may be favoured within a window too. Of several, the one that gains most for each of its atoms is named, though another may be more stable. Where the cycles swing, and no solid passes that test in all of them, one that passes it in over half of them is named. Wherever growth passed those tests as self-limited, up to five cycles were also run with the precursor's dose 100 times as long, and likewise with that of any co-reactant with Al or Zn. The precursor's part of a deposit is its metal, and that co-reactant's is all the rest. Unless that part was then under 4.5 atoms a nm², or under 7.5 times the usual growth, whole runs followed with the dose 10 and 100 times as long, and one that swings gives its mean. A rise from one length to the next is steep if each usual dose's length adds over 0.15 atoms a nm², and over a quarter of the usual growth. Growth doesn't count as self-limited where that part passes 45 atoms a nm² (80 for the precursor on a metal, with a co-reactant of Si or B, or with one of Al or Zn where the precursor alone deposits under 0.15) with or after a steep rise, even if it then levels off. Where the hundredfold dose gave under 45, but over 13.5 and over 22.5 times the usual growth, a dose 1,000 times as long was run too, which counts only if its own rise is steep. All those runs start from the clean face, which a longer dose can poison sooner, so a rise can be missed. The amounts are given up to 400 °C, and not for the further runs. All four functionals put every checked deposition from a halide, a carbonyl or RuO4 too far uphill, by about half of its enthalpy's mean size, so a lack of growth, or etching, may be false even where they agree.", "doubt": "The precursor's carbon has no sink in the model's main runs, so any that stays shuts the face, and limits the growth by assumption. A lack of deposition by the precursor alone, or a window's upper end, is therefore no sign that it's stable. In the other limit, if its carbon can also become graphite with no barrier, which may be too easy, the precursor alone first goes on depositing at 250 °C in rev-vdW-DF2. Only bare C atoms and chains become graphite, so any other fragments can jam the face, and delay that by over 100 K. Near or below the simulated amounts of NH* and N*, DFT's layers rebuild the face or react, so their saturation is unsure, and a real face may go on reacting.", "rev-vdW-DF2": {"outcomes": {"50 to 325 °C": "no growth of Mo, with solid C favoured", "350 to 425 °C": "self-limited growth, with solid C favoured", "450 to 650 °C": "self-limited growth, with solid MoC favoured"}, "°C": [100, 150, 200, 250, 300, 350, 400], "Mo in a cycle": [0, 0, 0, 0, 0.016, 0.22, 1.1], "Mo from the precursor alone, with no sink for its carbon": [0, 0, 0.027, 0, 0, 0, 0], "Mo from the precursor alone, if its residues can form solids, and its carbon graphite, with no barrier": [0, 0, 0.021, 0.62, 7.1, 100, 1000], "still_changing_in_the_last_cycle": "200 °C", "earlier_cycles_that_did_grow_where_the_last_doesn't,_if_ten_or_more": {"225 °C": 10}, "C left in broken ligands by its first dose": [0, 0.014, 0.25, 3.3, 14, 14, 13], "at_325_°C_where_the_cycles_give_no_growth": {"left_on_each_nm2": {"N*": 11, "C2*": 5.4, "O*": 0.98, "CN*": 0.97}, "most_limiting_step": "C* + N* → CN*, in the dose and purge of N2H4. Its barrier on the bare face is 1.96 eV. Made ten times faster both ways, it raises the growth a few cycles later from 0.051 to 0.27, the most of 33 tried that pile up no residue. Over the last 20 of 200 more cycles the mean growth is 0.27 with that haste, and 0.051 without."}}, "r²SCAN+rVV10": {"outcomes": {"50 to 375 °C": "no growth of Mo, with solid C favoured", "400 to 475 °C": "self-limited growth, with solid C favoured", "500 to 650 °C": "self-limited growth, with solid MoC favoured"}, "°C": [100, 150, 200, 250, 300, 350, 400], "Mo in a cycle": [0, 0, 0.013, 0, 0, 0.037, 0.38], "Mo from the precursor alone, with no sink for its carbon": [0, 0, 0.0055, 0.027, 0, 0, 0], "Mo from the precursor alone, if its residues can form solids, and its carbon graphite, with no barrier": [0, 0, 0.0053, 0.14, 2.5, 32, 400], "C left in broken ligands by its first dose": [0, 0, 0.047, 0.86, 11, 14, 13], "at_375_°C_where_the_cycles_give_no_growth": {"left_on_each_nm2": {"N*": 12, "C2*": 4.8, "CN*": 1.7, "O*": 1.0}, "most_limiting_step": "C* + N* → CN*, in the dose and purge of N2H4. Its barrier on the bare face is 2.09 eV. Made ten times faster both ways, it raises the growth a few cycles later from 0.092 to 0.49, the most of 33 tried that pile up no residue. Over the last 20 of 200 more cycles the mean growth is 0.49 with that haste, and 0.092 without."}}, "optB88-vdW": {"outcomes": {"50 to 325 °C": "no growth of Mo, with solid C favoured", "350 to 450 °C": "self-limited growth, with solid C favoured", "475 to 600 °C": "self-limited growth, with solid MoC favoured", "625 to 650 °C": "self-limited growth, with solid Mo2C favoured"}, "°C": [100, 150, 200, 250, 300, 350, 400], "Mo in a cycle": [0, 0.0079, 0, 0, 0.037, 0.28, 1.2], "Mo from the precursor alone, with no sink for its carbon": [0, 0, 0.0061, 0, 0, 0, 0], "Mo from the precursor alone, if its residues can form solids, and its carbon graphite, with no barrier": [0, 0, 0.14, 3.4, 30, 79, 420], "still_changing_in_the_last_cycle": "175 and 375 °C", "earlier_cycles_that_did_grow_where_the_last_doesn't,_if_ten_or_more": {"200 °C": 11}, "where_the_layer_swings_from_cycle_to_cycle_so_that_the_last_ones'_mean_is_given": "400 °C", "C left in broken ligands by its first dose": [0, 0.023, 0.58, 13, 14, 14, 13], "at_325_°C_where_the_cycles_give_no_growth": {"left_on_each_nm2": {"N*": 10, "C2*": 6.1, "O*": 0.96, "C*": 0.74}, "most_limiting_step": "C* + N* → CN*, in the dose and purge of N2H4. Its barrier on the bare face is 1.95 eV. Made ten times faster both ways, it raises the growth a few cycles later from 0.1 to 0.32, the most of 38 tried that pile up no residue. Over the last 20 of 200 more cycles the mean growth is 0.32 with that haste, and 0.1 without."}}, "RPBE": {"outcomes": {"50 °C": "no growth of Mo, with solid Mo2C favoured", "75 to 225 °C": "no growth of Mo, with solid C favoured", "250 °C": "no growth of Mo, with solid C favoured; the precursor by itself deposits more if its residues can form Mo2C", "275 to 300 °C": "no growth of Mo, with solid C favoured; the precursor by itself deposits more if its residues can form MoC", "325 to 575 °C": "no growth of Mo, with solid C favoured", "600 °C": "self-limited growth, with solid C favoured", "625 to 650 °C": "self-limited growth, with solid Mo2C favoured"}, "°C": [100, 150, 200, 250, 300, 350, 400], "Mo in a cycle": [0.008, 0.011, 0, 0, 0, 0, 0], "Mo from the precursor alone, with no sink for its carbon": [0, 0.011, 0.01, 0, 0, 0, 0], "the same if its residues can form solids": [0, 0.018, 0.018, 0.36, 1.2, 0, 0.0056], "Mo from the precursor alone, if its residues can form solids, and its carbon graphite, with no barrier": [0, 0.35, 10, 170, 1000, 7200, 26000], "still_changing_in_the_last_cycle": "125 °C", "earlier_cycles_that_did_grow_where_the_last_doesn't,_if_ten_or_more": {"150 °C": 11, "175 °C": 11, "200 °C": 13}, "C left in broken ligands by its first dose": [0, 0.94, 12, 14, 14, 14, 14], "at_400_°C_where_the_cycles_give_no_growth": {"left_on_each_nm2": {"N*": 8.0, "C2*": 6.8, "C*": 0.56}, "most_limiting_step": "CN* + H* → HCN*, in the dose and purge of N2H4. Its barrier on the bare face is 1.24 eV. Made ten times faster both ways, it raises the growth a few cycles later from 0.00084 to 0.01, the most of 36 tried that pile up no residue. Over the last 20 of 200 more cycles the mean growth is 0.0099 with that haste, and 0.00046 without."}}, "rev-vdW-DF2, if every adsorbate crowds every other": {"50 to 550 °C": "no growth of Mo, with solid C favoured", "575 to 600 °C": "self-limited growth, with solid C favoured", "625 to 650 °C": "self-limited growth"}}, "one_simulated_cycle": {"about": "Cycle 100 of rev-vdW-DF2's simulation at 375 °C, on each nm². Only the largest amounts are given.", "doses": [{"dose": "MoHCp(CO)3", "gases_given_off_less_taken_up": {"CO(g)": 1.7, "HCN(g)": 0.95, "H2(g)": 0.86, "MoHCp(CO)3(g)": -0.58, "N2(g)": 0.27, "CpH(g)": 0.13}, "left_after_its_purge": {"N*": 9.6, "C2*": 6.7, "C*": 0.77, "O*": 0.15}}, {"dose": "N2H4", "gases_given_off_less_taken_up": {"H2(g)": 4.4, "N2H4(g)": -2.5, "HCN(g)": 1.3, "N2(g)": 1.2}, "left_after_its_purge": {"N*": 9.9, "C2*": 5.5, "CN*": 1.2, "C*": 0.7, "O*": 0.15}}], "atoms_still_piling_up_in_each_cycle": {"C": 0.006}}, "simulated_window_up_to_400_°C": {"rev-vdW-DF2": "none", "r²SCAN+rVV10": "none", "optB88-vdW": "none", "RPBE": "none", "agreement": "No functional has one.", "rev-vdW-DF2, if every adsorbate crowds every other": "none", "self-limited growth, without the window's other conditions": {"rev-vdW-DF2": "350 to 400 °C", "r²SCAN+rVV10": "400 °C", "optB88-vdW": "350 to 400 °C", "RPBE": "none"}}}